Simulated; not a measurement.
{"formula": "ScTi2N3", "space_group": "Immm", "property": "optical response and colour of a metal", "method": {"name": "r²SCAN", "program": "dft", "known_error": "In our tests on 21 metals, its reflectance near 633 nm missed the measured one by 4 percentage points in the median, but by 19 to 28 in copper, TiN and AuAl₂, and in an earlier test by 38 in VN."}, "notes": ["The spectrum is that of independent particles, without local fields or spin–orbit coupling. The free electrons' damping isn't calculated, but taken as 0.1 eV. The transitions between bands are smeared by 0.1 eV, and their lifetimes, which would smooth peaks and dips, are left out.", "A reflectance is a flat surface's at normal incidence, and the colour is that of its mirror reflection in daylight. They and ε are means over polarisations. The film is free-standing and has that mean ε, and the sunlight is AM1.5G. The sphere is far smaller than the wavelength, and a value for a range is a mean over photon energy. The dip is the lowest clear local minimum from 390 to 750 nm, and its place is only rough.", "The lowest plasmon is taken as the first energy at which ε₁ rises through zero with an ε₂ under 2, or under 5 if that zero is sharp. The strongest peak of energy loss can lie far higher."], "values": {"unscreened_plasma_energy_of_free_electrons_eV": 6.08, "least_unscreened_plasma_energy_over_polarisations_eV": 5.3, "polarisation_of_plasmon_and_onset": "along b", "lowest_plasmon_eV": 2.18, "interband_onset_eV": null, "width_of_clear_window_above_plasmon_eV": 0.0, "reflectance_percent": {"450 nm": 14, "550 nm": 24, "633 nm": 71, "650 nm": 76}, "permittivity_at_633_nm": {"ε1": -3.8, "ε2": 1.7}, "dip_in_reflectance": {"wavelength_nm": 500, "reflectance_percent": 10}, "interband_ε2": {"0.5 eV": 22, "0.75 eV": 32, "1 eV": 7.8, "1.25 eV": 3.5, "1.5 eV": 2.1, "2 eV": 1.2, "3 eV": 2.7, "5 eV": 8.3}, "plasmonic_quality_−ε1/ε2_at_633_nm": 2.3, "colour_CIELAB": {"L*": 63, "a*": 37, "b*": 33, "C*": 49}, "sunlight_absorbed_by_an_opaque_piece_percent": 35, "daylight_through_a_10_nm_film_percent": 81, "width_of_hyperbolic_range_eV": 0.0, "absorption_of_a_small_sphere_in_water_um2_per_um3": {"400 to 700 nm": 34, "700 to 1350 nm": 4.6}, "mean_interband_ε2_from_800_to_2500_nm": 14}, "structure": {"cell": {"a": 3.044, "b": 4.321, "c": 9.139}, "sites": [["Sc", "2a", 0, 0, 0], ["Ti", "4i", 0, 0, 0.3344], ["N", "2d", 0.5, 0, 0.5], ["N", "4j", 0.5, 0, 0.1728]], "relaxed_in": "r²SCAN", "starting_structure": "a calculated one from the Alexandria database"}, "ground_state": {"method": "r²SCAN", "program": "dft", "energy_above_hull_meV_per_atom": 18, "magnetic_order": "none"}, "notes_on_the_results": {"notes": ["The free electrons' plasma energy is 6.08 eV (6.3 along a, 6.5 along b and 5.3 along c). The plasmon is given for light polarised along b, where the crystal conducts best. With the transitions between bands, the lowest plasmon lies at 2.18 eV, where that polarisation's ε₁ rises through zero and ε₂, with the free electrons' part, is 1.9. By axis, the lowest plasmons are: 2.33 eV along a, 2.18 eV along b and 2.30 eV along c.", "Up to 8 eV, the mean ε₂ of the transitions between bands has a local peak of 9.4 at 5.7 eV. For light polarised along b, the ε₂ of the transitions between bands is already over 1 at 0.3 eV, the lowest energy that is looked at, so no onset is given. But it falls under 1 higher up. Counting only energies below 5 eV, it stays there longest from 1.42 eV, and that stretch ends at 2.00 eV. It is over 1 at the plasmon, so no clear window, in which it would stay under 1, opens there.", "At 633 nm, by axis, ε is −4.2 + 1.7i along a, −2.7 + 1.5i along b and −4.5 + 1.8i along c. Depending on the polarisation, it reflects 75% along a, 65% along b and 75% along c, a contrast of 10 points.", "Between 0.5 and 5 eV, a small sphere of it in water absorbs with its most prominent peak at 2.00 eV, where its cross-section for each volume is 107 μm² per μm³ and ε is −3.7 + 1.6i for the polarisation that absorbs most. The sphere's plasmon needs ε₁ near −3.5 and a small ε₂.", "From 6.56 eV to 7.39 eV, ε₁ is negative for one polarisation and positive for another, and that is the widest of several such stretches. But to count as hyperbolic it has to be larger in size than ε₂ in both, and no such range is 0.05 eV wide. Within that stretch it comes nearest at 6.96 eV, where ε is 0.74 + 7.7i along a, −1.2 + 6.5i along b and 1.2 + 6.9i along c."]}, "run_times": {"this_property": ["r²SCAN single point with independent-particle optics (6 atoms, 960 k-points, 37 empty bands): 12 min on 4 vCPUs (AMD EPYC)."]}}